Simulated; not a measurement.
{"formula": "Cu2ZnSiTe2S2", "space_group": "Fmm2", "property": "refractive index and optical absorption", "method": {"name": "r²SCAN by independent particles, moved to HSE06's gap, without excitons, local fields, phonons or spin–orbit coupling", "program": "dft", "known_error": "In our tests on 54 crystals with direct gaps over 1.2 eV, it missed the refractive index measured below the gap by 3% on average, while Abbe numbers were about a quarter too high, and absorption near the edge was often only half the measured."}, "notes": ["The onsets share the error of HSE06's gap. In our tests on 80 compounds of Cu or Ag, HSE06 missed the measured gap by 0.35 eV on average, and was usually too narrow.", "Coordinates of k are in the reciprocal axes of the conventional cell.", "The remaining notes are on the crystal's structure and ground state.", "r²SCAN puts Cu's and Ag's filled d levels too high, so such a compound's gap is typically 0.6 to 1.1 eV too narrow, and can close."], "caution": "Some of these results are doubtful; see the notes after them.", "values": {"refractive_index_at_long_wavelengths": 2.86, "electronic_permittivity": 8.16, "refractive_index_at_589_nm": 3.14, "refractive_index_at_589_nm_by_polarisation": {"along a": 2.84, "along b": 3.22, "along c": 3.34}, "birefringence_at_long_wavelengths": 0.171, "birefringence_at_589_nm": 0.5, "abbe_number": null, "onset_of_direct_absorption_at_1_per_μm_eV": 1.47, "onset_above_band_gap_eV": 0.51, "onset_of_direct_absorption_at_10_per_μm_eV": 2.66, "direct_absorption_at_589_nm_per_μm": 4.6, "efficiency_of_an_ideal_solar_cell_0.5_μm_thick_by_direct_absorption_percent": 19.5}, "structure": {"cell": {"a": 7.853, "b": 8.047, "c": 11.154}, "sites": [["Cu", "8b", 0.25, 0.25, 0], ["Zn", "4a", 0, 0, 0.2111], ["Si", "4a", 0, 0, 0.7118], ["Te", "8c", 0, 0.2424, 0.852], ["S", "8d", 0.2293, 0, 0.5991]], "relaxed_in": "r²SCAN", "starting_structure": "a calculated one from the Open Quantum Materials Database"}, "ground_state": {"method": "r²SCAN", "program": "dft", "energy_above_hull_meV_per_atom": 81, "magnetic_order": "none"}, "notes_on_the_results": {"notes": ["Every transition is moved up by 0.54 eV, which makes the least direct gap 0.96 eV, as in HSE06. That is also its band gap.", "The transition across r²SCAN's least direct gap, at the zone-boundary point k = (1, 0, 0), is forbidden or nearly so: its Kane energy 2|p|²/m is under 0.01 eV. The first transition at that point whose mean Kane energy is 1 eV or more lies 2.31 eV higher.", "Direct absorption that is under 1 per μm, but can still matter in a thick piece, begins at the least direct gap of 0.96 eV.", "Some polarisation reaches 1 per μm at 1.27 eV, and at 1.76 eV all of them do, a spread of 0.49 eV. By axis, it is first reached at 1.27 eV along a, 1.61 eV along b and 1.76 eV along c.", "Up to 8 eV, the mean ε₂, smoothed, has peaks of 11 at 4.4 eV and 10 at 6.2 eV.", "Light of 589 nm lies above the direct gap, so the index there is the real part of a complex one, which we haven't tested and which can change fast with the wavelength. The mean index rises by 0.2035 from 656 to 486 nm, for an Abbe number of 10.5, which doesn't count, since the crystal absorbs at or near those wavelengths.", "Sunlight (AM1.5G) offers 50.4 mA/cm² above the band gap of 0.96 eV, of which a film 500 nm thick on a mirror, with no reflection at its front, absorbs 32.2. With only the radiative loss of a perfect absorber with that gap, a film's efficiency would be 19.5%. That is as uncertain as the absorption near the edge.", "The shift exceeds the gap that it corrects, so the strength of the absorption near the edge is uncertain. If p, d or f levels of Te form a band edge, spin–orbit coupling mixes them, which can brighten a weak or forbidden transition, though not one that parity forbids, and can shrink the spread between polarisations."]}, "run_times": {"this_property": ["HSE06 single point with band energies (8 atoms, 5×5×5 k-mesh, bands at 2 k-points): 40 s on 16 vCPUs (AMD EPYC).", "HSE06 single point (8 atoms, 5×5×5 k-mesh): 59 s on 16 vCPUs (AMD EPYC).", "r²SCAN single point with independent-particle optics, 2 runs (8 atoms, 200 k-points): 31 s (1 k-point for the optics, 11 empty bands) and 4.3 min (34 empty bands) on 4 vCPUs (AMD EPYC).", "Together these used 46 vCPU-minutes."]}}